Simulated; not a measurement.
{"about": "The threshold displacement energy is the least kinetic energy that one atom of a crystal has to be given for a defect to be left behind. It decides which ions and electrons damage the crystal in plasma etching, ion implantation and electron microscopy, and it depends strongly on the direction of the kick.", "case": "O, bonded to 3 Hf, in HfO2 (monoclinic baddeleyite structure), kicked in one direction (about 3° off the line of one of its bonds, towards that neighbour, 3° from pointing at a bonded neighbour)", "series": ["Displacing O, bonded to 3 Hf, in HfO2 (monoclinic baddeleyite structure), as the kick's direction (indexed in axes of about 5.1, 5.2 and 5.3 Å, with β = 99°) changes", "Displacing an atom X, bonded to 3 A, in crystals AX2 of the monoclinic baddeleyite structure, with the kick's direction fixed (about 3° off the line of one of its bonds, towards that neighbour, 3° from pointing at a bonded neighbour), as the crystal changes"], "method": "Born–Oppenheimer molecular dynamics in r²SCAN, in VASP (plane waves to 400 eV, the PAW files Hf_pv, O_GW_new, the Γ point alone, no spin, and Gaussian smearing of 0.1 eV), in a cell of 192 atoms at the lattice constants of r²SCAN. One atom of the relaxed crystal is given the kick, and our own velocity Verlet integrator moves the atoms on VASP's forces. Friction on the half of the atoms that lie farthest from the kick stands in for the rest of the crystal. A trajectory ends once every atom is back on a site of its own element, though not necessarily its first one, or once the damage has stopped changing. What is left is then relaxed, and counts as damage if an atom is still out of place and the cell lies over 0.5 eV above the perfect one. The kick is raised in strides of 20%, or more while no atom gets far, and the first stride that leaves damage is halved. Where an atom first went over 1.8 bonds and came back, at under two thirds of the threshold, the kicks 9.5% on either side are tried too.", "limits": "The nuclei are classical and start at rest, with no thermal or zero-point motion, which would blur the threshold. The electrons stay in their lowest state without spin, so excited states and doping play no part. The cell as a whole is neutral, though a vacancy and an interstitial in it can take opposite charges. Damage counts as lasting if it's still there at the end, however small the barrier to its healing, so much of it may not survive at room temperature. A stronger kick doesn't always leave more damage, and a narrow window of damage can be missed between the kicks that were tried, or below them.", "tests_of_the_method": "The cell's size, the friction and the rules for ending a trajectory were tested without DFT, on 180 thresholds in eight classical models of Si, diamond, SiC, GaN, CdTe, quartz and MgO, against longer runs in cells of about 4,000 atoms with no friction, and with the damage relaxed in both. Of the thresholds for any damage, 60% were the same and 86% within 20%, but 8% differed by over a factor of 1.5, and those for a vacancy and an interstitial did about as well. In the same models a search in steps of 9.5% found a lower window of damage in a tenth of the cases, a median 30% lower. The PAW files' errors at short range are from two free atoms' energy in r²SCAN, in VASP at 400 eV, less that with all electrons, in PySCF. Of 24 relaxed vacancy–interstitial pairs that were drawn at random (in Al2O3, AlN, GaAs, Ge, MgO, Si3N4, SiC, SiGe, SiO2), and run for 0.5 ps at about 250 K, 24 lasted. ", "lab_check": "In oxides this method missed its check against measurements. It sets r²SCAN's least threshold for a vacancy and an interstitial, over 10 to 16 directions, against one study's least threshold for each atom, as measured by irradiation with electrons: Al in Al2O3, 16.4 against 18 eV (−9%, Radiation Effects 74, 181 (1983)); O in Al2O3, 21.6 against 76 eV (−72%, Radiation Effects 74, 181 (1983)); O in MgO, 19.7 against 49 eV (−60%, J. Chem. Phys. 90, 807 (1989)). Other measurements for O in Al2O3 run from 40 to 90 eV. The median error is 60%, against a pass mark of 25%. Of the 3 pairs whose measured values differ by a factor of 1.5 or more, 3 are in the right order, against a mark of 80%, and the error in their log ratios is 81% of those ratios' size, against a mark of 50%. That is 3 of the 6 atoms that were planned, and the rest were left out for their cost and their little use in chips. Our damage may be among any element and has to last only a picosecond or less, whereas a measurement is put down to one element, and sees only defects that last far longer. The cause of the miss isn't known. These lowest pairs were each run for 0.5 ps at about 280 K and at 890 K. That of O in Al2O3 healed in one of its two runs, but the next lowest, at 23.7 eV, lasted, as did the other two.", "crystal_in_r²SCAN": {"name": "HfO2 (monoclinic baddeleyite structure)", "axes_in_which_directions_are_indexed_Å": {"a": [5.091, 0.0, -0.01], "b": [0.0, 5.159, 0.0], "c": [-0.857, 0.0, 5.198]}, "volume_per_atom_Å³": 11.37, "masses_Da": {"Hf": 178.49, "O": 16.0}, "shortest_distance_between_the_supercell's_images_Å": 13.4, "the_struck_atom's_bonds_Å": {"Hf": [2.03, 2.04, 2.13]}, "the_struck_atom's_Bader_charge": -1.28, "mean_Bader_charges": {"Hf": 2.63, "O": -1.32}}, "direction": {"name": "about 3° off the line of one of its bonds, towards that neighbour, 3° from pointing at a bonded neighbour", "unit_vector": [-0.592, 0.752, 0.289], "atoms_near_its_line": [{"element": "Hf", "ahead_Å": 2.03, "aside_Å": 0.13}, {"element": "O", "ahead_Å": 3.1, "aside_Å": 1.72}, {"element": "O", "ahead_Å": 4.17, "aside_Å": 0.74}, {"element": "O", "ahead_Å": 4.91, "aside_Å": 2.02}]}, "threshold_displacement_energy_in_r²SCAN": {"for_any_lasting_damage": {"eV": 34.2, "between_eV": [32.6, 35.7]}, "for_a_vacancy_and_an_interstitial": {"eV": 34.2, "between_eV": [32.6, 35.7]}, "about": "Each is the middle of the two kicks that it lies between. The second needs an empty site: one that is left over when as many sites as possible are each given an atom of their own, within 0.8 of their shortest bond, or 0.65 for an atom of another element that has a nearer site. The second is usually sought up to three times the first, or 153 eV. The first also counts switched bonds and swapped atoms, if they cost over 0.5 eV. Either counts damage among any of the crystal's elements, and not only the struck one."}, "kicks_tried_in_r²SCAN": [{"kick_eV": 11.9, "outcome": "no damage: the crystal healed", "farthest_move_of_the_struck_atom_Å": 0.82, "most_kinetic_energy_of_another_atom_eV": 2.4, "fs": 38, "steps": 26, "drift_in_energy_as_percent_of_the_kick": 2.1}, {"kick_eV": 20.6, "outcome": "no damage: the crystal healed", "farthest_move_of_the_struck_atom_Å": 1.16, "most_kinetic_energy_of_another_atom_eV": 4.8, "fs": 177, "steps": 77, "drift_in_energy_as_percent_of_the_kick": 1.2}, {"kick_eV": 29.7, "outcome": "no damage: the crystal healed", "farthest_move_of_the_struck_atom_Å": 1.65, "most_kinetic_energy_of_another_atom_eV": 7.3, "fs": 216, "steps": 95, "drift_in_energy_as_percent_of_the_kick": 0.4}, {"kick_eV": 32.6, "outcome": "no damage: the crystal healed", "farthest_move_of_the_struck_atom_Å": 1.87, "most_kinetic_energy_of_another_atom_eV": 8.1, "fs": 221, "steps": 114, "drift_in_energy_as_percent_of_the_kick": 0.3}, {"kick_eV": 35.7, "outcome": "damage (empty sites: 1 O; atoms between sites or sharing one: 1 O; atoms that are shifted, but keep their neighbours: 1 O)", "farthest_move_of_the_struck_atom_Å": 2.43, "most_kinetic_energy_of_another_atom_eV": 8.9, "stored_energy_eV": 4.88, "fs": 754, "steps": 260, "drift_in_energy_as_percent_of_the_kick": 1.1}], "course_of_the_weakest_damaging_kick_in_r²SCAN": {"kick_eV": 35.7, "columns": ["fs", "the struck atom's distance from its site, Å", "its kinetic energy, eV", "the cell's potential energy, eV"], "rows": [[2.71, 0.55, 28.76, 6.8], [3.82, 0.74, 17.77, 17.59], [5.66, 0.89, 0.37, 32.87], [8.57, 0.63, 20.5, 5.95], [12.55, 0.28, 24.83, 1.6], [18.55, 1.06, 13.23, 13.49], [27.55, 1.82, 4.23, 18.18], [42.14, 2.32, 1.45, 18.68], [62.55, 2.4, 0.26, 23.23], [94.24, 1.89, 1.36, 22.32], [139.67, 1.55, 0.21, 19.91], [210.29, 1.47, 0.01, 15.81], [311.65, 0.58, 0.25, 14.79], [469.15, 0.1, 0.04, 11.58], [701.64, 0.27, 0.1, 8.85]], "highest_potential_energy": {"eV": 32.87, "as_percent_of_the_kick": 92, "fs": 5.7, "the_struck_atom's_distance_from_its_site_Å": 0.89}, "most_kinetic_energy_of_another_atom": {"element": "Hf", "eV": 8.93, "fs": 10.6}, "closest_approaches_Å": {"Hf–Hf": 2.73, "Hf–O": 1.17, "O–O": 1.29}, "error_of_the_PAW_files_for_two_free_atoms_that_close_as_percent_of_the_kick": {"Hf–O": 9.3, "O–O": 0.1}}, "what_it_leaves_in_r²SCAN": {"kick_eV": 35.7, "the_struck_atom_ends": "on its own site, 0.2 Å from its start", "empty_sites": [{"element": "O", "from_the_struck_atom's_site_Å": 2.56}], "atoms_out_of_place": 2, "those_atoms": [{"atom": "another O (number 103)", "moved_Å": 2.47, "nearest_site": "O", "from_that_site_Å": 1.38, "from_the_nearest_empty_site_or_its_periodic_image_Å": 4.74, "neighbours_Å": [["Hf", 2.09], ["Hf", 2.11], ["Hf", 2.23]]}, {"atom": "another O (number 177)", "moved_Å": 1.0, "nearest_site": "O", "from_that_site_Å": 1.0, "from_the_nearest_empty_site_or_its_periodic_image_Å": 5.53, "neighbours_Å": [["Hf", 2.06], ["Hf", 2.15], ["Hf", 2.15], ["Hf", 2.62]], "note": "It keeps the neighbours that it started with."}], "atoms_that_took_a_like_atom's_site": 1, "stored_energy_eV": 4.88, "stored_as_percent_of_the_kick": 14}, "energies_by_method": {"about": "Single points in VASP, without spin, on the r²SCAN structures from the kick of 35.7 eV, each less the perfect cell's energy in the same method. They show how far the methods agree on the energies behind the threshold, and aren't thresholds themselves.", "potential_energy_of_its_highest_frame": {"r²SCAN": {"eV": 32.86}, "PBEsol": {"eV": 32.54, "percent_over_r²SCAN": -1.0}, "RPBE": {"eV": 33.12, "percent_over_r²SCAN": 0.8}, "HSE06": {"eV": 32.94, "percent_over_r²SCAN": 0.2}, "with_other_settings": {"r²SCAN on four k-points": {"eV": 32.86, "percent_over_r²SCAN": 0.0}, "r²SCAN at 900 eV, with the PAW files Hf_sv_GW, O_h_GW": {"eV": 32.02, "percent_over_r²SCAN": -2.5}}, "the_methods_agree_on_its_sign": true}, "energy_stored_in_the_relaxed_damage": {"r²SCAN": {"eV": 4.88}, "PBEsol": {"eV": 4.71, "percent_over_r²SCAN": -3.5}, "RPBE": {"eV": 4.8, "percent_over_r²SCAN": -1.8}, "HSE06": {"eV": 5.06, "percent_over_r²SCAN": 3.6}, "with_other_settings": {"r²SCAN on four k-points": {"eV": 4.88, "percent_over_r²SCAN": 0.0}, "r²SCAN at 900 eV, with the PAW files Hf_sv_GW, O_h_GW": {"eV": 5.04, "percent_over_r²SCAN": 3.2}}, "the_methods_agree_on_its_sign": true}, "spin": "In r²SCAN, a start from parallel moments on the atoms around the damage finds no lower state with spin."}, "projectiles_from_r²SCAN's_threshold_for_any_damage": {"about": "The least energy with which each could hand a free atom of this element 34.2 eV, in one head-on collision. These aren't a real ion's thresholds: it loses energy on its way in and pushes on several atoms at once, but in a compound can hand on more by way of another element's atom.", "ions_eV": {"H": 153.0, "He": 53.4, "B": 35.5, "F": 34.5, "Ar": 41.9, "As": 59.0, "Xe": 88.3}, "electron_keV": 207.0}, "doubts": ["Some of these results are doubtful; see the notes after them."], "structures": {"about": "Lengths are in Å, positions are Cartesian, and atoms are counted from 0.", "primitive_cell": {"symbols": ["Hf", "Hf", "Hf", "Hf", "O", "O", "O", "O", "O", "O", "O", "O"], "cell": [[5.0915, 0.0, -0.0104], [0.0, 5.1587, 0.0], [-0.8572, 0.0, 5.1976]], "positions": [[0.4599, 0.216, 4.1151], [3.7744, 4.9427, 1.0721], [3.3457, 2.7954, 3.6709], [0.8885, 2.3634, 1.5163], [0.2476, 3.8289, 0.1092], [3.9866, 1.3299, 5.078], [4.4152, 1.2495, 2.4792], [-0.181, 3.9092, 2.708], [2.0543, 0.856, 0.8077], [2.1799, 4.3027, 4.3795], [2.6085, 3.4354, 1.7807], [1.6257, 1.7234, 3.4065]]}, "struck_atom_of_the_primitive_cell": 8, "supercell_in_primitive_vectors": [[2, 0, 2], [1, -1, -2], [2, 2, 0]], "struck_atom_of_the_supercell": {"number": 8, "starts_at": [2.055, 0.856, 0.809]}, "supercell_after_the_kick_of_35.7_eV": {"symbols": ["Hf", "Hf", "Hf", "Hf", "O", "O", "O", "O", "O", "O", "O", "O", "Hf", "Hf", "Hf", "Hf", "O", "O", "O", "O", "O", "O", "O", "O", "Hf", "Hf", "Hf", "Hf", "O", "O", "O", "O", "O", "O", "O", "O", "Hf", "Hf", "Hf", "Hf", "O", "O", "O", "O", "O", "O", "O", "O", "Hf", "Hf", "Hf", "Hf", "O", "O", "O", "O", "O", "O", "O", "O", "Hf", "Hf", "Hf", "Hf", "O", "O", "O", "O", "O", "O", "O", "O", "Hf", "Hf", "Hf", "Hf", "O", "O", "O", "O", "O", "O", "O", "O", "Hf", "Hf", "Hf", "Hf", "O", "O", "O", "O", "O", "O", "O", "O", "Hf", "Hf", "Hf", "Hf", "O", "O", "O", "O", "O", "O", "O", "O", "Hf", "Hf", "Hf", "Hf", "O", "O", "O", "O", "O", "O", "O", "O", "Hf", "Hf", "Hf", "Hf", "O", "O", "O", "O", "O", "O", "O", "O", "Hf", "Hf", "Hf", "Hf", "O", "O", "O", "O", "O", "O", "O", "O", "Hf", "Hf", "Hf", "Hf", "O", "O", "O", "O", "O", "O", "O", "O", "Hf", "Hf", "Hf", "Hf", "O", "O", "O", "O", "O", "O", "O", "O", "Hf", "Hf", "Hf", "Hf", "O", "O", "O", "O", "O", "O", "O", "O", "Hf", "Hf", "Hf", "Hf", "O", "O", "O", "O", "O", "O", "O", "O"], "cell": [[8.4685, 0.0, 10.3744], [6.806, -5.1587, -10.4056], [10.183, 10.3175, -0.0208]], "positions": [[0.48, 0.21, 4.11], [3.81, 4.97, 1.06], [3.35, 2.82, 3.67], [0.9, 2.37, 1.5], [0.25, 3.86, 0.12], [3.96, 1.34, 5.06], [4.43, 1.28, 2.5], [-0.17, 3.87, 2.7], [2.05, 0.77, 0.66], [2.18, 4.3, 4.36], [2.63, 3.41, 1.75], [1.68, 1.68, 3.35], [6.41, 0.2, -1.11], [9.72, 4.94, -4.13], [9.29, 2.8, -1.54], [6.83, 2.35, -3.69], [6.18, 3.79, -5.11], [9.89, 1.33, -0.13], [10.36, 1.26, -2.74], [5.76, 3.86, -2.5], [7.98, 0.83, -4.4], [8.12, 4.28, -0.82], [8.56, 3.4, -3.44], [7.57, 1.7, -1.79], [5.57, 0.23, 4.12], [8.88, 4.96, 1.06], [8.44, 2.8, 3.68], [6.01, 2.39, 1.5], [5.34, 3.81, 0.09], [9.06, 1.33, 5.09], [9.47, 1.24, 2.47], [4.92, 3.93, 2.69], [7.09, 0.82, 0.8], [7.28, 4.32, 4.37], [7.72, 3.44, 1.76], [6.71, 1.76, 3.41], [5.03, 0.07, 9.23], [8.02, 4.96, 6.26], [7.51, 2.88, 8.84], [5.08, 2.4, 6.71], [4.48, 3.85, 5.29], [8.15, 1.42, 10.28], [8.64, 1.39, 7.64], [4.03, 3.94, 7.9], [6.21, 0.86, 6.02], [6.43, 4.41, 9.55], [6.82, 3.47, 6.94], [5.74, 1.93, 8.65], [5.57, 5.41, 4.09], [8.84, 10.02, 1.16], [8.44, 7.96, 3.76], [6.1, 7.61, 1.45], [5.28, 8.99, 0.09], [9.1, 6.47, 5.11], [9.49, 6.42, 2.48], [4.91, 9.1, 2.71], [7.19, 6.05, 0.77], [7.19, 9.39, 4.54], [7.58, 8.83, 2.14], [6.77, 6.85, 3.38], [11.47, 0.24, -1.1], [14.8, 4.93, -4.12], [14.38, 2.8, -1.52], [11.93, 2.38, -3.69], [11.29, 3.84, -5.08], [15.03, 1.34, -0.12], [15.45, 1.28, -2.72], [10.84, 3.92, -2.49], [13.11, 0.9, -4.41], [13.24, 4.36, -0.85], [13.62, 3.47, -3.38], [12.64, 1.77, -1.78], [10.6, 0.19, 4.11], [13.94, 4.93, 1.05], [13.5, 2.77, 3.64], [11.05, 2.35, 1.5], [10.44, 3.84, 0.09], [14.15, 1.3, 5.05], [14.59, 1.23, 2.47], [10.01, 3.91, 2.69], [12.2, 0.84, 0.8], [12.34, 4.27, 4.35], [12.78, 3.41, 1.74], [11.8, 1.68, 3.37], [9.48, 0.32, 9.23], [13.09, 4.92, 6.24], [12.63, 2.77, 8.85], [10.22, 2.35, 6.66], [9.58, 3.83, 5.28], [13.26, 1.31, 10.27], [13.73, 1.22, 7.66], [9.15, 3.95, 7.88], [11.41, 0.89, 5.94], [11.49, 4.27, 9.56], [11.92, 3.43, 6.98], [10.98, 1.56, 8.55], [11.48, 5.41, -1.09], [14.81, 10.1, -4.16], [14.5, 7.79, -1.64], [11.89, 7.58, -3.67], [11.27, 9.0, -5.08], [15.08, 6.46, -0.13], [15.48, 6.41, -2.74], [8.65, 10.03, -1.98], [13.15, 6.13, -4.37], [10.94, 9.09, -2.5], [13.59, 8.75, -3.24], [12.67, 7.0, -1.69], [10.65, 5.38, 4.09], [13.97, 10.21, 1.17], [13.53, 7.94, 3.62], [11.07, 7.53, 1.48], [10.4, 9.07, 0.09], [14.16, 6.47, 5.01], [14.6, 6.41, 2.43], [10.02, 9.02, 2.72], [12.23, 6.0, 0.82], [12.38, 9.44, 4.33], [12.8, 8.62, 1.67], [11.82, 6.88, 3.36], [9.79, 5.38, 9.3], [13.14, 10.09, 6.24], [12.71, 7.96, 8.85], [10.24, 7.52, 6.72], [9.58, 8.99, 5.31], [13.34, 6.47, 10.21], [13.72, 6.37, 7.62], [9.15, 9.08, 7.9], [11.41, 6.03, 5.97], [11.49, 9.42, 9.57], [11.95, 8.62, 6.97], [10.98, 6.87, 8.59], [15.73, 0.21, 4.07], [19.09, 4.96, 1.04], [18.65, 2.8, 3.61], [16.18, 2.36, 1.49], [15.52, 3.83, 0.09], [19.27, 1.34, 5.03], [19.75, 1.3, 2.4], [15.08, 3.88, 2.67], [17.35, 0.85, 0.79], [17.49, 4.31, 4.32], [17.88, 3.45, 1.74], [16.91, 1.72, 3.38], [16.64, 5.33, -1.09], [19.91, 10.12, -4.16], [19.52, 7.89, -1.54], [17.09, 7.53, -3.74], [16.38, 8.98, -5.14], [20.15, 6.47, -0.14], [20.56, 6.37, -2.77], [16.02, 9.03, -2.55], [18.23, 6.01, -4.45], [18.26, 9.38, -0.83], [18.78, 8.57, -3.47], [17.78, 6.85, -1.85], [15.75, 5.33, 4.06], [19.03, 10.08, 1.05], [18.6, 7.97, 3.67], [16.15, 7.5, 1.5], [15.17, 9.03, -0.05], [19.26, 6.49, 5.06], [19.69, 6.43, 2.46], [15.1, 9.09, 2.66], [17.36, 6.05, 0.78], [17.46, 9.52, 4.35], [17.82, 8.62, 1.77], [16.87, 6.89, 3.38], [14.88, 5.36, 9.25], [18.06, 10.09, 6.37], [17.62, 8.04, 8.81], [15.31, 7.45, 6.61], [14.68, 8.97, 5.24], [18.42, 6.53, 10.25], [18.88, 6.41, 7.66], [14.31, 9.0, 7.85], [16.41, 5.87, 5.95], [16.23, 8.75, 10.15], [17.15, 8.3, 6.7], [16.06, 6.78, 8.46], [20.82, 5.39, 4.1], [24.13, 10.11, 1.04], [23.71, 7.93, 3.62], [21.27, 7.48, 1.43], [20.61, 8.99, 0.07], [24.37, 6.48, 5.04], [24.81, 6.38, 2.45], [20.17, 9.05, 2.66], [22.52, 6.02, 0.67], [22.48, 9.36, 4.39], [22.97, 8.59, 1.73], [22.05, 6.78, 3.3]]}}, "notes_on_the_results": {"doubts": ["At 32.6 eV a Hf–O distance fell to 1.19 Å, where these PAW files put two free atoms' energy 2.9 eV (9% of the kick) over that with all electrons.", "At 35.7 eV a Hf–O distance fell to 1.17 Å, where these PAW files put two free atoms' energy 3.3 eV (9% of the kick) over that with all electrons."]}, "run_times": ["r²SCAN relaxation of the crystal's own cell in VASP (12 atoms): 1,256 s on 16 vCPUs (AMD EPYC).", "r²SCAN relaxation in VASP (192 atoms): 913 s on 32 vCPUs (AMD EPYC).", "a leg of a r²SCAN trajectory in VASP, 10 runs (192 atoms): 1,247 to 7,315 s each on 32 vCPUs (AMD EPYC, Intel Xeon).", "r²SCAN relaxation after a trajectory, in VASP (192 atoms): 1,353 s on 32 vCPUs (AMD EPYC).", "single points in VASP (r²SCAN, PBEsol, RPBE), 3 runs (192 atoms): 394 to 425 s each on 32 vCPUs (AMD EPYC, Intel Xeon).", "single point in VASP (r²SCAN), 7 runs (192 atoms): 346 to 1,375 s each on 32 vCPUs (AMD EPYC, Intel Xeon).", "single points in VASP (r²SCAN, HSE06), 3 runs (192 atoms): 2,518 to 2,644 s each on 32 vCPUs (AMD EPYC).", "r²SCAN single point in VASP, with Bader's charges by critic2 (192 atoms): 284 s on 32 vCPUs (AMD EPYC)."]}